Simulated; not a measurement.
{"formula": "CaY2Sb2", "space_group": "P4/mbm", "property": "Bader charges", "method": {"name": "r²SCAN+rVV10, with Bader's analysis of the density", "program": "our DFT code", "known_error": "In our tests on over 100 crystals, our DFT code's and VASP's mean charges of an element differed by 0.01 e in the median, and by about 0.3 e at most, in perchlorates, where our DFT code's match a calculation with all the electrons."}, "notes": ["A Bader charge is not an oxidation state: in a salt it's usually smaller, and in an alloy it also counts how the atoms share the space.", "Our own script averages the atoms' charges, and gives any maximum of the density on a bond between two like atoms of a non-metal or metalloid to those atoms.", "Electrons between the atoms, as in an electride, count as an atom's unless the density has a maximum there.", "The values leave out spin–orbit coupling."], "caution": "Some of these results are doubtful; see the notes after them.", "structure": {"cell": {"a": 8.278, "c": 4.165}, "sites": [["Ca", "2a", 0, 0, 0], ["Y", "4h", 0.153, 0.653, 0.5], ["Sb", "4g", 0.3502, 0.8502, 0]], "relaxed_in": "r²SCAN+rVV10", "starting_structure": "a calculated one from the Alexandria database"}, "values": {"mean_charges_e": {"Ca": null, "Y": 1.5, "Sb": -1.97}, "mean_basin_volumes_Å3": {"Ca": 16.0, "Y": 19.5, "Sb": 41.5}, "electrons_outside_the_atoms_per_formula_unit": null}, "ground_state": {"method": "r²SCAN+rVV10", "program": "our DFT code", "energy_above_hull_meV_per_atom": 72, "magnetic_order": "none"}, "notes_on_the_results": {"notes": ["The density has maxima away from the nuclei, whose 0.30 electrons per formula unit belong to no atom.", "Some are so faint that a small change of the density could remove them. Ca has +1.25 e with them and about +0.94 without, so its charge is not settled.", "The basins leave out 3% of the cell, where the density is under 0.001 electrons per bohr³ or belongs to no atom."]}, "run_times": {"this_property": ["Our DFT code, r²SCAN+rVV10 single point with Bader charges (10 atoms, 300 k-points): 27 s on 4 vCPUs (AMD EPYC)."]}}